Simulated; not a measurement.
{"material": "amorphous SiO₂/largely crystalline HfO₂ with an oxide layer of 75% Zr and 25% Pr", "family": "dipole layers between amorphous silica and largely crystalline hafnia", "design": {"dopant": "Pr", "codopant": "Zr", "share": 75}, "added_cations_1e14_per_cm2": {"Pr": 1.81, "Zr": 5.44}, "method": "Learned potentials made this structure. NEP89 quenched the two films, and PET-MAD relaxed them, and then, with every mass set to 25 u, melted the middle of the stack at 5000 K, held it at 3200 K for 4.5 ps, cooled it to 1400 K in 9 ps and then to 100 K, and relaxed it. r²SCAN in our DFT code at 500 eV (PAW, Γ point, dipole correction) then relaxed it for up to 12 steps, towards 0.12 eV/Å. Atoms tagged 0 stayed where the potentials put them, and those tagged 2 moved as one body. The undoped stacks' and crystalline oxides' values were calculated beforehand in our DFT code, with the same PAW files. A threshold shift is the vacuum step of a blank, which is the same stack with a layer of HfO₂, less this stack's. The learned potential is poor for open 4f shells, so it melted La in place of Pr, and only the DFT relaxation tells the two apart. There Pr is trivalent, with its 4f electrons held in the core, so their levels are left out of the gap.", "check_against_measurements": "This method missed its check: for six elements, differences between mean shifts were 0.32 V off, where 0.25 was allowed and predicting no change gives 0.44. That supports a large change's direction, and not its size. The other quantities are unchecked. No measured shift was compared for Pr. No measured shift was compared for Zr.", "limits": "There is no silicon channel, gate metal or fixed charge, and the layer was put at the interface by hand. The potentials have no explicit long-range electrostatics. PET-MAD's energies favour large dipoles more than r²SCAN's do, so it probably exaggerates differences between layers. The slab's free faces can set its gap. The melt's height is fixed by an assumed volume for each oxide, which the added thickness mostly repeats.", "note": "This is one small glass. Its step scatters from glass to glass by 0.6 to 1.2 V, depending on the layer, so only the mean of many is a prediction. A state's shares are as our DFT code divides it among the atoms, and another division would give other shares.", "caution": "Some of these results are doubtful; see the notes after them.", "zero_of_the_shifts": "The blank only adds HfO₂ to HfO₂, which should shift nothing, yet its vacuum step lies 0.26 ± 0.05 V from that of the stack with no layer, for an unknown cause. So the zero of these shifts is unsure by about that much, and those from the blank were mostly more negative than the measured ones.", "threshold_shift_of_all_cells_V": {"mean": -0.261, "standard_error": 0.068, "cells": 128, "mean_from_the_stack_with_no_layer": 0.004}, "r2SCAN": {"vacuum_step_hafnia_less_silica_eV": -1.717, "slab_gap_eV": 4.51, "highest_filled_state_shares": {"O": 0.95, "Si": 0.0, "Hf": 0.04, "Zr": 0.0, "Pr": 0.0}, "lowest_empty_state_shares": {"O": 0.37, "Si": 0.0, "Hf": 0.17, "Zr": 0.44, "Pr": 0.02}, "threshold_shift_V": 0.295, "largest_force_left_eV_per_angstrom": 0.026, "dopants": {"Pr": {"effective_coordination_number": 6.03, "oxygen_bond_angstrom": 2.454, "share_of_its_oxygens_on_Si": 0.21, "share_of_its_oxygens_on_Hf": 0.71}, "Zr": {"effective_coordination_number": 4.73, "oxygen_bond_angstrom": 2.038, "share_of_its_oxygens_on_Si": 0.38, "share_of_its_oxygens_on_Hf": 0.5}}, "Si_O_Si_bridges": 42, "oxygens_on_one_Si": 12, "O_O_bonds": 0}, "structure_from_the_learned_potentials": {"cell_angstrom": [10.5, 10.5, 29.0], "elements": "O O Si O O O O O O Si Si O Si Si Si O O O Si O O O Si O O O Si Si O O Si O O O Si O Si O O Si O O O O O Si O Si O Si Si O O Si Si Si O O O O O Si O O O O Si Si O O O O Hf Hf O Hf O O Hf O Hf O O Hf Hf O Hf O Hf O O O O O O Hf O O O O O Hf O Hf O O Hf Hf O O Hf O O O O O O O O O Hf O O O O Hf O O Hf Hf Hf O O Hf O Hf Hf O O O O O Hf O Zr Pr O O O O O Zr O Zr O Zr O O O O O O O Pr Zr O Zr", "tags": "10000100011111010100010000011110100100011101110110011100100100010010101011121212111122212122221111112211112121212221212212112212111122222222112211111111111111111111111", "positions_angstrom": [[5.186, 4.5, 10.046], [2.27, 1.735, 8.293], [4.449, 5.534, 6.096], [8.019, 7.15, 5.103], [8.524, 3.012, 6.327], [0.526, 4.297, 10.322], [5.318, 6.712, 5.355], [0.569, 9.319, 8.543], [6.514, 10.289, 7.593], [2.865, 0.755, 9.509], [4.232, 5.476, 10.94], [5.778, 8.864, 9.607], [0.312, 0.528, 11.191], [0.131, 7.931, 11.954], [6.81, 8.898, 8.411], [10.336, 9.489, 11.438], [5.598, 1.404, 5.73], [8.335, 9.023, 9.03], [6.651, 0.181, 5.995], [6.735, 7.722, 7.301], [9.37, 0.597, 7.747], [3.072, 0.892, 13.186], [8.494, 4.187, 7.44], [1.124, 5.967, 8.218], [9.398, 8.479, 6.794], [2.342, 7.92, 7.072], [1.857, 1.486, 6.705], [9.919, 3.155, 9.997], [4.07, 1.276, 10.498], [5.047, 7.104, 14.106], [9.401, 2.683, 12.722], [7.057, 4.287, 8.14], [6.863, 1.601, 16.182], [2.818, 5.676, 6.002], [5.484, 4.293, 8.485], [10.442, 1.373, 12.572], [4.62, 2.615, 6.228], [8.17, 0.663, 5.558], [8.886, 5.684, 7.024], [5.312, 8.451, 11.087], [9.24, 7.408, 12.643], [4.863, 8.21, 18.057], [1.88, 10.378, 6.473], [4.668, 7.01, 10.89], [10.28, 1.558, 10.028], [1.223, 5.703, 9.863], [4.791, 5.529, 7.691], [5.311, 5.498, 13.752], [4.268, 9.496, 11.728], [1.972, 9.331, 7.707], [1.638, 6.504, 6.752], [8.844, 3.15, 11.256], [1.204, 7.874, 13.167], [0.497, 4.265, 14.611], [9.27, 1.555, 6.423], [6.573, 7.714, 5.681], [0.58, 6.969, 10.689], [0.367, 1.914, 6.146], [4.869, 4.063, 5.496], [5.615, 1.046, 12.731], [4.868, 2.918, 7.83], [9.285, 6.987, 6.142], [3.149, 9.836, 8.699], [10.278, 3.969, 13.192], [9.59, 3.572, 8.468], [6.321, 9.27, 5.208], [4.207, 0.605, 12.031], [9.541, 9.507, 8.05], [1.835, 0.405, 10.72], [3.066, 2.214, 5.908], [2.749, 5.444, 10.32], [0.346, 6.641, 5.75], [4.919, 4.314, 19.724], [8.394, 4.342, 19.732], [10.158, 0.442, 20.216], [3.169, 0.721, 22.36], [6.679, 0.454, 20.18], [8.419, 9.813, 21.881], [4.942, 9.551, 19.766], [6.667, 7.408, 23.894], [1.414, 7.574, 15.134], [1.478, 2.915, 18.151], [6.65, 5.682, 20.159], [6.581, 1.673, 18.418], [10.168, 5.968, 22.371], [3.165, 4.594, 23.845], [8.422, 3.304, 23.467], [4.935, 0.415, 18.288], [4.92, 8.556, 23.465], [3.16, 5.702, 20.205], [1.42, 7.085, 22.079], [4.917, 1.839, 22.074], [4.919, 7.087, 22.076], [3.166, 9.845, 23.828], [9.769, 4.351, 15.67], [8.426, 9.546, 19.789], [1.39, 0.379, 18.302], [10.154, 8.395, 19.995], [8.531, 8.236, 18.129], [8.434, 0.375, 18.242], [10.167, 7.407, 23.894], [3.169, 5.968, 22.371], [3.175, 0.424, 20.208], [1.448, 4.304, 19.742], [3.161, 1.595, 16.357], [10.215, 5.7, 20.156], [6.668, 5.971, 22.368], [3.173, 1.628, 18.502], [10.172, 2.154, 23.888], [6.707, 7.336, 16.325], [8.419, 8.558, 23.466], [4.853, 2.946, 18.079], [8.424, 4.563, 21.888], [1.423, 1.838, 22.069], [1.414, 9.81, 21.881], [3.19, 3.16, 19.959], [6.671, 9.85, 23.837], [3.22, 8.413, 20.017], [4.924, 9.811, 21.882], [10.173, 4.597, 23.845], [1.419, 9.516, 19.8], [3.169, 2.151, 23.894], [1.486, 2.988, 14.884], [9.999, 1.45, 16.329], [4.914, 4.561, 21.888], [4.918, 3.304, 23.469], [6.677, 8.4, 19.85], [6.669, 4.597, 23.839], [3.141, 6.999, 18.545], [6.742, 6.962, 18.365], [10.209, 6.956, 18.46], [10.138, 3.192, 19.92], [8.417, 7.087, 22.077], [10.171, 0.719, 22.361], [6.669, 2.157, 23.89], [1.419, 8.554, 23.466], [6.669, 0.722, 22.362], [3.171, 7.405, 23.897], [10.168, 9.848, 23.836], [8.42, 1.838, 22.074], [1.499, 5.508, 14.811], [5.034, 9.939, 15.186], [1.421, 3.303, 23.467], [1.419, 4.559, 21.886], [10.264, 1.698, 18.535], [9.338, 9.574, 16.252], [8.325, 2.227, 13.883], [4.928, 4.542, 14.982], [6.913, 5.592, 13.442], [4.396, 5.011, 12.482], [6.675, 3.152, 19.849], [2.037, 1.003, 14.881], [6.614, 8.375, 12.038], [6.47, 0.535, 14.442], [8.4, 2.958, 17.998], [7.495, 7.512, 13.501], [1.425, 8.135, 18.278], [1.204, 9.692, 15.317], [1.536, 5.603, 18.161], [4.838, 5.662, 18.177], [7.755, 9.466, 14.492], [10.307, 7.427, 16.261], [3.104, 7.216, 16.276], [3.23, 4.156, 16.278], [4.945, 8.1, 15.887], [8.423, 5.71, 18.252], [8.611, 2.772, 15.939]]}, "structure_after_r2SCAN": {"cell_angstrom": [10.5, 10.5, 29.0], "elements": "O O Si O O O O O O Si Si O Si Si Si O O O Si O O O Si O O O Si Si O O Si O O O Si O Si O O Si O O O O O Si O Si O Si Si O O Si Si Si O O O O O Si O O O O Si Si O O O O Hf Hf O Hf O O Hf O Hf O O Hf Hf O Hf O Hf O O O O O O Hf O O O O O Hf O Hf O O Hf Hf O O Hf O O O O O O O O O Hf O O O O Hf O O Hf Hf Hf O O Hf O Hf Hf O O O O O Hf O Zr Pr O O O O O Zr O Zr O Zr O O O O O O O Pr Zr O Zr", "tags": "10000100011111010100010000011110100100011101110110011100100100010010101011121212111122212122221111112211112121212221212212112212111122222222112211111111111111111111111", "positions_angstrom": [[5.186, 4.514, 10.038], [2.27, 1.735, 8.293], [4.449, 5.534, 6.096], [8.019, 7.15, 5.103], [8.524, 3.012, 6.327], [0.663, 4.247, 10.253], [5.318, 6.712, 5.355], [0.569, 9.319, 8.543], [6.514, 10.289, 7.593], [2.913, 0.763, 9.476], [4.279, 5.521, 10.939], [5.778, 8.859, 9.595], [0.392, 0.544, 11.123], [0.248, 7.992, 11.852], [6.81, 8.898, 8.411], [10.362, 9.527, 11.343], [5.598, 1.404, 5.73], [8.335, 9.025, 9.026], [6.651, 0.181, 5.995], [6.735, 7.722, 7.301], [9.37, 0.597, 7.747], [3.247, 1.064, 13.021], [8.494, 4.187, 7.44], [1.124, 5.967, 8.218], [9.398, 8.479, 6.794], [2.342, 7.92, 7.072], [1.857, 1.486, 6.705], [10.02, 3.145, 9.93], [4.17, 1.291, 10.368], [5.232, 7.156, 13.872], [9.522, 2.756, 12.567], [7.057, 4.287, 8.14], [7.131, 1.756, 15.945], [2.818, 5.676, 6.002], [5.484, 4.293, 8.485], [10.554, 1.435, 12.49], [4.62, 2.615, 6.228], [8.17, 0.663, 5.558], [8.886, 5.684, 7.024], [5.448, 8.474, 11.118], [9.484, 7.488, 12.76], [5.196, 8.34, 17.672], [1.88, 10.378, 6.473], [4.797, 7.028, 10.97], [10.372, 1.552, 9.952], [1.263, 5.709, 9.843], [4.791, 5.529, 7.691], [5.509, 5.53, 13.606], [4.436, 9.562, 11.749], [1.972, 9.331, 7.707], [1.638, 6.504, 6.752], [8.905, 3.163, 11.131], [1.507, 8.025, 12.861], [0.68, 4.45, 14.327], [9.27, 1.555, 6.423], [6.573, 7.714, 5.681], [0.521, 6.948, 10.614], [0.367, 1.914, 6.146], [4.869, 4.063, 5.496], [5.806, 1.208, 12.497], [4.868, 2.918, 7.83], [9.285, 6.987, 6.142], [3.149, 9.836, 8.699], [10.394, 4.065, 12.969], [9.59, 3.572, 8.468], [6.321, 9.27, 5.208], [4.384, 0.691, 11.904], [9.541, 9.507, 8.05], [1.928, 0.421, 10.722], [3.066, 2.214, 5.908], [2.789, 5.574, 10.342], [0.346, 6.641, 5.75], [5.234, 4.458, 19.342], [8.712, 4.475, 19.355], [10.481, 0.568, 19.839], [3.491, 0.848, 21.966], [6.999, 0.574, 19.796], [8.74, 9.94, 21.487], [5.259, 9.675, 19.383], [6.989, 7.535, 23.5], [1.676, 7.752, 14.823], [1.777, 3.049, 17.798], [6.977, 5.83, 19.761], [6.861, 1.821, 18.077], [10.49, 6.096, 21.977], [3.486, 4.721, 23.451], [8.744, 3.431, 23.074], [5.238, 0.54, 17.913], [5.242, 8.682, 23.071], [3.471, 5.841, 19.826], [1.742, 7.212, 21.685], [5.239, 1.966, 21.68], [5.241, 7.214, 21.682], [3.488, 9.972, 23.434], [9.998, 4.534, 15.434], [8.729, 9.673, 19.398], [1.702, 0.503, 17.918], [10.451, 8.532, 19.592], [8.811, 8.362, 17.745], [8.777, 0.497, 17.86], [10.489, 7.534, 23.5], [3.491, 6.095, 21.977], [3.487, 0.551, 19.827], [1.752, 4.438, 19.363], [3.398, 1.798, 16.037], [10.543, 5.833, 19.745], [6.99, 6.098, 21.974], [3.492, 1.771, 18.146], [10.494, 2.281, 23.494], [7.034, 7.492, 15.853], [8.741, 8.685, 23.072], [5.158, 3.077, 17.753], [8.746, 4.69, 21.494], [1.745, 1.965, 21.675], [1.736, 9.937, 21.487], [3.494, 3.303, 19.593], [6.993, 9.977, 23.443], [3.546, 8.549, 19.633], [5.246, 9.938, 21.488], [10.495, 4.724, 23.451], [1.733, 9.644, 19.41], [3.491, 2.278, 23.5], [1.694, 3.2, 14.593], [10.321, 1.616, 15.954], [5.236, 4.688, 21.495], [5.24, 3.431, 23.075], [6.985, 8.518, 19.461], [6.991, 4.724, 23.445], [3.462, 7.13, 18.18], [7.059, 7.086, 17.965], [10.493, 7.106, 18.053], [10.456, 3.319, 19.569], [8.739, 7.214, 21.683], [10.492, 0.846, 21.967], [6.99, 2.284, 23.496], [1.741, 8.681, 23.072], [6.99, 0.849, 21.968], [3.493, 7.532, 23.503], [10.49, 9.975, 23.442], [8.742, 1.965, 21.68], [1.69, 5.691, 14.472], [5.238, 10.096, 14.89], [1.743, 3.43, 23.073], [1.741, 4.686, 21.492], [10.582, 1.825, 18.185], [9.594, 9.737, 15.888], [8.427, 2.343, 13.697], [5.233, 4.642, 14.898], [7.092, 5.639, 13.224], [4.464, 4.993, 12.459], [6.984, 3.302, 19.507], [2.167, 1.196, 14.656], [6.813, 8.434, 11.98], [6.691, 0.724, 14.192], [8.715, 3.074, 17.706], [7.663, 7.548, 13.484], [1.738, 8.243, 17.925], [1.383, 9.837, 15.012], [1.914, 5.696, 17.741], [5.162, 5.816, 17.808], [7.967, 9.681, 14.265], [10.572, 7.568, 15.936], [3.36, 7.38, 15.944], [3.337, 4.328, 15.98], [5.187, 8.264, 15.554], [8.724, 5.83, 17.855], [8.871, 2.93, 15.675]]}, "notes_on_the_results": {"known_limit": "Where our DFT code holds a lanthanide's 4f shell in the core, it uses pslibrary's PAW files with an added f projector. That projector was set by agreement with VASP, so a repeat in VASP isn't wholly independent. "}, "run_times": ["melt and quench of 2 cells with the learned potential PET-MAD, 64 runs (167 atoms): 2,138 to 7,939 s each on 4 vCPUs (AMD EPYC, Intel Xeon).", "r²SCAN relaxation in our DFT code, 128 runs (167 atoms): 136 to 1,283 s each on 16 vCPUs (AMD EPYC, Intel Xeon).", "HSE06 single point in our DFT code, 4 runs (167 atoms): 531 to 1,352 s each on 16 vCPUs (AMD EPYC, Intel Xeon)."]}